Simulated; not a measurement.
{"formula": "PbInPuCl6", "space_group": "P-31c", "property": "band gap", "method": {"name": "HSE06, without phonons or spin–orbit coupling", "program": "dft", "known_error": "We have no test on such magnets, and in our tests on four magnetic dioxides of actinides HSE06 missed the measured gap by 0.3 eV on average."}, "notes": ["The least direct gap is taken within one spin.", "Spin–orbit coupling, which is left out, splits a partly filled f shell, and may change this gap markedly.", "The remaining notes are on the crystal's structure and ground state.", "A partly filled 5f shell has several states in r²SCAN, and a calculation can end in one that is up to 0.1 eV per atom above the lowest, with another gap and another ranking of the magnetic orders.", "r²SCAN puts the filled 5f levels of plutonium too high and the empty ones too low, so the real gap may be much wider than r²SCAN's, as it was by 1.5 to 2 eV in our tests of three dioxides.", "r²SCAN+rVV10 can choose the wrong magnetic order, or give one to a crystal that really has none."], "caution": "The crystal's structure or ground state is in some doubt; see the notes after the results.", "values": {"band_gap_eV": 3.07, "gap_type": "indirect", "valence_top_at": "Γ", "conduction_bottom_at": "M", "least_direct_gap_eV": 3.11, "least_direct_gap_at": "Γ", "band_gap_with_spin_orbit_eV": null}, "structure": {"cell": {"a": 7.401, "c": 12.459}, "sites": [["Pb", "2c", "1/3", "2/3", 0.25], ["In", "2b", 0, 0, 0], ["Pu", "2d", "2/3", "1/3", 0.25], ["Cl", "12i", 0.0163, 0.3722, 0.6282]], "relaxed_in": "r²SCAN+rVV10", "starting_structure": "a calculated one from the Alexandria database"}, "ground_state": {"method": "r²SCAN+rVV10", "program": "dft", "energy_above_hull_meV_per_atom": 80, "band_gap_eV": 1.12, "band_gap_with_spin_orbit_eV": 0.94, "magnetic_order": "ferromagnetic", "kind_of_order_is_decided_in_this_method": false}, "notes_on_the_results": {"notes": ["Both edges belong to the majority spin.", "HSE06 with spin–orbit coupling isn't set up here for magnets. The change that the coupling makes in r²SCAN+rVV10 would leave a gap of 2.89 eV, but what it does to this partly filled shell there needn't hold in HSE06.", "The remaining notes are on the crystal's structure and ground state.", "The ground state's moments on plutonium are the spins alone, without the orbital moments that spin–orbit coupling brings. The real moments on plutonium, and their order, may be quite different, or they may vanish.", "The magnetic order is undecided, since the lowest states are too close to rank with confidence. The spins lie 7.4 Å or more apart and hardly couple, so they would be paramagnetic at all but the lowest temperatures.", "A distortion to a lower symmetry strains the crystal by up to 0.4% and shifts atoms by up to 0.03 Å, which is averaged out in the structure that is given."]}, "run_times": {"this_property": ["HSE06 single point with band energies, 2 runs (18 atoms, 18 k-points, bands at 5 k-points, spin-polarised): 8.2 to 8.7 min each on 32 vCPUs (Intel Xeon).", "PBEsol+U single point, 2 runs (18 atoms, 4 k-points, spin-polarised): 27 to 45 s each on 4 vCPUs (Intel Xeon).", "PBEsol+U search for the lowest filling of the orbitals (18 atoms, 4 k-points, spin-polarised, light settings): 2.3 min on 4 vCPUs (Intel Xeon).", "Together these used 9.2 vCPU-hours."]}}